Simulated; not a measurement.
{"formula": "K3GdGe3O8(OH)2", "space_group": "Pnma", "property": "Mössbauer parameters", "of": {"nucleus": "155Gd"}, "method": {"name": "r²SCAN", "program": "dft", "known_error": "In our tests its isomer shifts missed 17 measured ones by 0.02 mm/s on average, of a range of 0.7."}, "notes": ["The parameters are for atoms at rest. Velocities are for the γ ray of 86.5 keV. The coupling is eQVzz, for the ground level's tabulated quadrupole moment Q of +1270 mb (Stone, IAEA, INDC(NDS)-0833, 2021).", "The isomer shift is against a source in SmPd₃, from the density at the nucleus by a straight line that is fitted to the measured shifts of 17 sites. Thirteen of those sites are in closely related silicides, and none is in an oxide. In our tests on three metals, Vzz was 0.4 to 1.6 times the measured one.", "Spin–orbit coupling is left out, which can move the gradients at and beside Gd. In our tests it moved some heavy elements' by next to nothing, and Bi's in Bi₂Se₃ by over half.", "The gradients are those of the magnetic state, whose order, uneven filling of the orbitals or slight distortion can give a site a gradient or an asymmetry that the structure's symmetry forbids.", "The remaining notes are on the crystal's structure and ground state.", "The gap in r²SCAN is typically 20 to 30% too narrow, by our tests.", "r²SCAN can choose the wrong magnetic order, or give one to a crystal that really has none."], "caution": "The crystal's structure or ground state is in some doubt; see the notes after the results.", "structure": {"cell": {"a": 13.74, "b": 13.639, "c": 6.081}, "sites": [["K", "4c", 0.1292, 0.25, 0.078], ["K", "8d", 0.132, 0.0188, 0.4141], ["Gd", "4c", 0.4573, 0.25, 0.9166], ["Ge", "4c", 0.2449, 0.25, 0.5865], ["Ge", "8d", 0.0993, 0.5981, 0.9124], ["O", "4c", 0.1203, 0.25, 0.5727], ["O", "4c", 0.2954, 0.25, 0.8443], ["O", "8d", 0.0323, 0.6289, 0.1443], ["O", "8d", 0.0403, 0.6251, 0.6696], ["O", "8d", 0.1314, 0.0295, 0.917], ["O", "8d", 0.2189, 0.6472, 0.9226], ["H", "8d", 0.0715, 0.0688, 0.8851]], "relaxed_in": "r²SCAN", "starting_structure": "a measured one from the Crystallography Open Database"}, "values": {"sites": {"Gd": {"isomer_shift_mm_per_s": 0.51, "quadrupole_coupling_mm_per_s": -4.51, "Vzz_1e21_V_per_m2": -10.2, "asymmetry": 0.56, "Vzz_axis": "at 29° to its shortest bond (to O)"}}}, "ground_state": {"method": "r²SCAN", "program": "dft", "energy_above_hull_meV_per_atom": 0, "magnetic_order": "ferromagnetic", "kind_of_order_is_decided_in_this_method": false}, "notes_on_the_results": {"notes": ["No hyperfine field is given, since in our tests at Eu and Gd its contact part was 3 to 8 times the whole measured field.", "The remaining notes are on the crystal's structure and ground state.", "The magnetic order is undecided, since the lowest states are too close to rank with confidence."]}, "run_times": {"this_property": ["r²SCAN single point with electric field gradients (76 atoms, 32 k-points, spin-polarised): 2.7 min on 16 vCPUs (AMD EPYC)."]}}